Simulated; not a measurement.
{"formula": "C4H14Al2N2O10P2", "space_group": "P2_1/c", "property": "lattice thermal conductivity", "of": {"temperature_K": 300}, "method": {"name": "the phonons' Boltzmann equation with three-phonon, four-phonon and isotope scattering, and wave-like tunnelling between branches, on forces from r²SCAN+rVV10", "program": "The DFT code, phono3py 4.13 and FourPhonon 1.3, with our own scripts for the force constants", "known_error": "In our tests near 300 K, some in PBEsol, crystals that were too anharmonic for this method or had imaginary modes came out at 0.3 to 4 times the measured value."}, "notes": ["An element's sites are numbered in the order in which the structure lists them.", "Wavevectors q are in the reciprocal axes of the conventional cell.", "The remaining notes are on the crystal's structure and ground state.", "The gap in r²SCAN+rVV10 is typically 20 to 30% too narrow, by our tests."], "caution": "Some of these results are doubtful; see the notes after them.", "values": {"conductivity_W_per_m_K": null}, "structure": {"cell": {"a": 8.64, "b": 6.878, "c": 9.423, "beta": 92.39}, "sites": [["N", "4e", 0.0132, 0.0484, 0.1474], ["H", "4e", 0.0044, 0.2487, 0.8999], ["H", "4e", 0.0555, 0.675, 0.3509], ["H", "4e", 0.0594, 0.0105, 0.2497], ["H", "4e", 0.1745, 0.1418, 0.8319], ["H", "4e", 0.2004, 0.2234, 0.0913], ["H", "4e", 0.2248, 0.5304, 0.562], ["H", "4e", 0.4431, 0.0936, 0.9042], ["Al", "4e", 0.463, 0.6416, 0.2224], ["C", "4e", 0.0799, 0.1213, 0.9034], ["C", "4e", 0.1431, 0.0905, 0.0536], ["P", "4e", 0.2929, 0.5989, 0.938], ["O", "4e", 0.1246, 0.606, 0.885], ["O", "4e", 0.3003, 0.5991, 0.1023], ["O", "4e", 0.3707, 0.0868, 0.3842], ["O", "4e", 0.3806, 0.7188, 0.3881], ["O", "4e", 0.4906, 0.0977, 0.8135]], "relaxed_in": "r²SCAN+rVV10", "starting_structure": "a measured one from the Crystallography Open Database"}, "ground_state": {"method": "r²SCAN+rVV10", "program": "dft", "energy_above_hull_meV_per_atom": 71, "magnetic_order": "none"}, "notes_on_the_results": {"notes": ["The conductivity isn't settled, since the calculation gives its phonons a mean width of 9.4% of their frequencies, which is too wide for the method, whose limit is 8%. That width may be the method's error, since the crystal has stiff bonds, with phonons up to 3800 cm⁻¹, and where such bonds swing, as in a molecular ion, this method can overstate four-phonon scattering. Without four-phonon scattering, whose calculated rates are unsure once they are so high, the mean width would be 2.0%. The fitted force constants give no imaginary phonon.", "Much of the heat would pass by tunnelling between modes, which this method overestimates in a crystal of weakly bound layers, chains or molecules. The solution itself came to 1.99 W/(m K), as a mean over directions. That and the figures below may be far off, and count as no values. In our tests, crystals that were too anharmonic mostly came out at 0.4 to 0.9 times their measured conductivities, but CuI at 4 times. The force constants were fitted to the forces in 70 randomly displaced supercells, with Born charges found by perturbation theory with r²SCAN.", "By direction, the solution came to 1.73 W/(m K) along a, 2.20 along b and 2.04 along c, and its principal values are 1.68, 2.10 and 2.20. The lowest lies 19° from a. The lowest isn't settled, since much of it is tunnelling between modes, which this method overestimates across weakly bound layers or chains.", "The heat capacity is 2.03 MJ/(m³ K). In displacements as large as classical thermal motion's, the cubic forces are 13% of the harmonic ones. The strongest bonds set that figure, which says little of a loosely held atom. Over all the modes, most of which carry little heat, the phonons' widths are on average 9.4% of their frequencies, and would be 2.0% without four-phonon scattering. Four-phonon collisions make 35% of the scattering of those that carry the heat.", "Half of the heat is carried by phonons below 60 cm⁻¹, and nine tenths below 251, in a spectrum that reaches 3800 and whose widest gap runs from 1622 to 2667. Half is carried by free paths of over 7.4 nm, in modes that hold 0.86% of the heat capacity. Half is carried by phonons that are faster than 2.6 km/s, and half by those that live longer than 3.2 ps. These medians follow whichever modes still carry the heat, so more scattering can raise them.", "By frequency, in steps of 50 cm⁻¹ from zero, the shares of the heat are 29, 42, 8, 7, 5, 2, 3 and 2%, with 4% above 400. By branch, counted from the lowest at each wavevector, the first 6 carry 24, 20, 12, 3, 7 and 1%, and the other 198 together 33%.", "These are the 8 modes with the largest shares of the heat on this mesh of 45 wavevectors, each with its number of equivalent wavevectors, its frequency, speed and lifetime, and their joint share: branch 3 at q = (1/3, 0, 0), ×2, 60 cm⁻¹, 4.7 km/s, 4.6 ps, 7.8%; branch 5 at q = (0, 0, 1/3), ×2, 76 cm⁻¹, 5.3 km/s, 3.2 ps, 6.4%; branch 2 at q = (1/3, 1/5, 0), ×4, 56 cm⁻¹, 3.5 km/s, 3.7 ps, 5.3%; branch 1 at q = (0, 1/5, 0), ×2, 29 cm⁻¹, 3.1 km/s, 11 ps, 5.2%; branch 1 at q = (1/3, 0, 0), ×2, 40 cm⁻¹, 2.8 km/s, 8.6 ps, 5.0%; branch 2 at q = (0, 1/5, 0), ×2, 38 cm⁻¹, 3.9 km/s, 6.6 ps, 4.8%; branch 1 at q = (0, 1/5, 1/3), ×4, 43 cm⁻¹, 2.6 km/s, 4.8 ps, 3.5%; branch 2 at q = (1/3, 0, 0), ×2, 45 cm⁻¹, 3.0 km/s, 4.4 ps, 3.1%. The modes nearest Γ also stand for the longer waves that the mesh misses, so their shares, and those of the lowest frequencies, depend on the mesh. The four-phonon rates are sampled at random, so the lifetime and share of a mode that is scattered mostly that way can be far off.", "It would be 39% higher without four-phonon scattering, the same with one isotope of each element, and the same by relaxation times. Tunnelling between modes gives 53% of it, or 1.0 W/(m K), which is left out of the shares of the heat above. Our own correction for the longest sound waves, which phono3py's mesh samples poorly, gives 11% of the conductivity. In grains of 100 nm, whose walls scatter every phonon, it is 1.89 W/(m K), or 95% as much. That includes 1.0 W/(m K) of tunnelling, which was calculated again with the walls' scattering added to the modes' widths. Of the heat in those grains, tunnelling aside, half is carried below 68 cm⁻¹ and nine tenths below 284, and the lowest three branches carry 52%. Tunnelling isn't calculated again for the mean values without four-phonon scattering and with one isotope of each element, but is held at 1.0 W/(m K).", "By the fitted force constants, the lowest optical mode at Γ is 75 cm⁻¹, moving the atoms mostly along a, with 48% of its kinetic energy on C (24% on C1 and 24% on C2), 27% on N, 12% on H and 10% on O; and the lowest mode of the waves that double the cell, at q = (0, 0, 1/2), is 46 cm⁻¹, with 44% of its kinetic energy on O (12% on O5), 17% on C, 14% on P and 11% on Al. A mode can be low because its atoms are heavy, so these shares needn't show which atom is held most loosely.", "At 300 K its phonons are strongly damped. Heat then also shifts their frequencies, which is left out, and can change the value by a third or more. The widths and the four-phonon share may be too high, and the conductivity too low, since the crystal has stiff bonds, with phonons up to 3800 cm⁻¹, and where such bonds swing, as in a molecular ion, this method can overstate four-phonon scattering. Hydrogen's zero-point motion is large, and its effect on the force constants is left out. In our test, r²SCAN gave LiH 1.5 times its measured conductivity, and NaH 3 times a pressed pellet's.", "A separate calculation of its harmonic spectrum, by frozen waves, found no imaginary mode at its own wavevectors."]}, "run_times": {"this_property": ["Drawing of randomly displaced supercells: 18 s on 4 vCPUs (Intel Xeon).", "r²SCAN+rVV10 single point, 74 runs: from 9 s (204 atoms, 2 k-points) to 69 s (340 atoms, 4 k-points) on 16 vCPUs, summing to 30 min.", "r²SCAN DFPT permittivity and Born charges with their ground state (68 atoms, 16 k-points, further k-points of its own for the field's response): 25 s on 16 vCPUs (Intel Xeon).", "phono3py and FourPhonon, phonon Boltzmann transport with three-phonon scattering and randomly sampled four-phonon processes, after a fit of force constants to given forces (68 atoms, 45 three-phonon q-points): 40 min on 32 vCPUs (Intel Xeon).", "Together these used 30 vCPU-hours."]}}